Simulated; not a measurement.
{"formula": "BaWTeO5F2", "space_group": "P2_1/c", "property": "phonon spectrum", "method": {"name": "harmonic phonons by finite displacements in r²SCAN", "program": "The DFT code for the forces and phonopy 4.13 for the interpolation, with our own scripts for the force constants and sums", "known_error": "In our tests of r²SCAN on insulators without moments, the highest optical frequency at Γ, without any longitudinal shift, was typically 1.3% from the measured one (91 crystals) and the entropy at 298 K 1.2% (62), with nine in ten within about 6 and 4%, but one soft polar mode was 30% too low."}, "notes": ["The force constants are from frozen waves at 8 distinct wavevectors, on a superlattice that is at least 10 Å across.", "The LO–TO splitting is from Born charges and ε∞ found by perturbation theory with r²SCAN.", "The optical frequencies at Γ are without the shift of the longitudinal modes.", "The sums over the modes are given whether or not the crystal survives to each temperature, and leave out anharmonicity and thermal expansion.", "An instability between the calculated wavevectors could be missed, as could a weak one to a uniform strain.", "The Debye temperature is that of a Debye spectrum with the same mean frequency, and can lie far from the usual one, which rests on the sound waves.", "The dispersion's lines are in the reciprocal axes of the conventional cell, and run from Γ up to the wave that doubles the primitive cell. A point with * is interpolated, which is least sure for the lowest branches, and can make a real mode imaginary. At ζ = 0 the longitudinal modes have their shift for that direction. Only the lowest and the highest modes are listed, and … stands for the rest.", "Wavevectors q are in the reciprocal axes of the conventional cell.", "The values leave out spin–orbit coupling.", "The remaining notes are on the crystal's structure and ground state.", "In a wide-gap oxide of Ti, V, Nb, Ta, Mo or W, the gap in r²SCAN is typically 0 to 15% below the measured edge of absorption, by our tests."], "values": {"has_imaginary_modes": false, "highest_frequency_cm-1": 939, "optical_frequencies_at_gamma_cm-1": [44, 48, 49, 53, 56, 60, 61, 68, 69, 71, 73, 76, 77, 77, 82, 86, 89, 93, 100, 102, 105, 112, 112, 114, 120, 122, 126, 129, 130, 135, 140, 148, 153, 156, 157, 158, 160, 163, 165, 188, 188, 193, 196, 197, 200, 202, 203, 210, 216, 216, 230, 244, 251, 255, 257, 265, 270, 286, 287, 289, 298, 303, 306, 310, 313, 314, 323, 323, 330, 344, 355, 358, 364, 365, 366, 369, 372, 373, 377, 377, 383, 400, 405, 423, 432, 443, 446, 454, 456, 466, 471, 472, 489, 498, 498, 538, 552, 597, 602, 605, 642, 649, 673, 688, 718, 719, 743, 753, 772, 830, 841, 846, 868, 924, 924, 928, 933], "highest_longitudinal_frequency_at_gamma_cm-1": 939, "frequencies_at_zone_boundary_cm-1": {"q = (0, 0, 1/2)": [24, 24, 39, 39, 54, 54, 60, 60, 61, 61, 63, 63, 72, 72, 76, 76, 77, 77, 86, 86, 96, 96, 104, 104, 113, 113, 114, 114, 126, 126, 128, 128, 140, 140, 149, 149, 160, 160, 166, 166, 169, 169, 187, 187, 191, 191, 197, 197, 208, 208, 218, 218, 234, 234, 248, 248, 256, 256, 268, 268, 289, 289, 297, 297, 303, 303, 309, 309, 323, 323, 326, 326, 352, 352, 364, 364, 366, 366, 372, 372, 378, 378, 380, 380, 409, 409, 429, 429, 453, 453, 467, 467, 470, 470, 484, 484, 506, 506, 548, 548, 600, 600, 646, 646, 682, 682, 716, 716, 721, 721, 768, 768, 834, 834, 861, 861, 926, 926, 931, 931], "q = (0, 1/2, 0)": [30, 30, 38, 38, 42, 42, 52, 52, 59, 59, 66, 66, 70, 70, 76, 76, 82, 82, 91, 91, 95, 95, 104, 104, 113, 113, 123, 123, 125, 125, 129, 129, 138, 138, 152, 152, 158, 158, 163, 163, 165, 165, 187, 187, 196, 196, 205, 205, 205, 205, 211, 211, 226, 226, 247, 247, 252, 252, 279, 279, 290, 290, 292, 292, 310, 310, 312, 312, 319, 319, 337, 337, 347, 347, 351, 351, 366, 366, 373, 373, 383, 383, 391, 391, 395, 395, 428, 428, 446, 446, 457, 457, 470, 470, 482, 482, 514, 514, 547, 547, 603, 603, 639, 639, 663, 663, 694, 694, 739, 739, 768, 768, 845, 845, 866, 866, 924, 924, 935, 935], "q = (0, 1/2, 1/2)": [31, 31, 33, 33, 46, 46, 48, 48, 65, 65, 67, 67, 73, 73, 80, 80, 82, 82, 93, 93, 93, 93, 107, 107, 108, 108, 118, 118, 123, 123, 130, 130, 135, 135, 147, 147, 153, 153, 167, 167, 169, 169, 186, 186, 193, 193, 204, 204, 204, 204, 212, 212, 220, 220, 250, 250, 264, 264, 264, 264, 292, 292, 295, 295, 303, 303, 312, 312, 322, 322, 329, 329, 350, 350, 357, 357, 367, 367, 370, 370, 384, 384, 390, 390, 410, 410, 421, 421, 454, 454, 455, 455, 469, 469, 489, 489, 491, 491, 550, 550, 604, 604, 640, 640, 680, 680, 684, 684, 738, 738, 768, 768, 845, 845, 861, 861, 925, 925, 933, 933], "q = (1/2, 1/2, 1/2)": [32, 32, 42, 42, 47, 47, 61, 61, 65, 65, 72, 72, 79, 79, 81, 81, 83, 83, 94, 94, 99, 99, 99, 99, 110, 110, 116, 116, 124, 124, 130, 130, 136, 136, 150, 150, 152, 152, 165, 165, 173, 173, 183, 183, 186, 186, 207, 207, 211, 211, 213, 213, 226, 226, 246, 246, 258, 258, 262, 262, 287, 287, 293, 293, 308, 308, 317, 317, 332, 332, 341, 341, 354, 354, 356, 356, 366, 366, 374, 374, 378, 378, 384, 384, 398, 398, 424, 424, 441, 441, 453, 453, 466, 466, 477, 477, 493, 493, 545, 545, 596, 596, 638, 638, 668, 668, 678, 678, 734, 734, 773, 773, 846, 846, 852, 852, 927, 927, 931, 931], "q = (1/2, 0, 0)": [32, 33, 46, 50, 52, 52, 59, 60, 64, 65, 66, 72, 73, 74, 79, 80, 86, 88, 90, 92, 93, 95, 99, 109, 112, 116, 116, 122, 123, 124, 130, 135, 135, 135, 150, 155, 158, 160, 163, 163, 164, 167, 178, 184, 185, 193, 200, 201, 202, 207, 219, 220, 224, 238, 246, 247, 250, 255, 262, 270, 285, 289, 297, 299, 299, 310, 319, 320, 324, 336, 339, 341, 350, 353, 356, 360, 360, 371, 373, 373, 383, 386, 388, 396, 400, 401, 402, 428, 441, 449, 452, 454, 465, 466, 479, 480, 482, 484, 541, 549, 594, 602, 609, 627, 654, 675, 684, 717, 728, 746, 748, 782, 839, 841, 856, 856, 925, 927, 929, 934], "q = (1/2, 1/2, 0)": [32, 32, 40, 40, 55, 55, 56, 56, 67, 67, 68, 68, 73, 73, 80, 80, 87, 87, 89, 89, 99, 99, 107, 107, 110, 110, 120, 120, 124, 124, 132, 132, 137, 137, 149, 149, 161, 161, 162, 162, 167, 167, 180, 180, 194, 194, 205, 205, 208, 208, 213, 213, 236, 236, 242, 242, 250, 250, 270, 270, 286, 286, 293, 293, 305, 305, 319, 319, 332, 332, 338, 338, 352, 352, 363, 363, 365, 365, 371, 371, 381, 381, 387, 387, 400, 400, 413, 413, 444, 444, 458, 458, 467, 467, 482, 482, 486, 486, 545, 545, 601, 601, 614, 614, 668, 668, 692, 692, 732, 732, 774, 774, 847, 847, 851, 851, 926, 926, 932, 932], "q = (1/2, 0, 1/2)": [38, 38, 43, 43, 56, 56, 59, 59, 65, 65, 69, 69, 75, 75, 79, 79, 83, 83, 87, 87, 95, 95, 103, 103, 111, 111, 117, 117, 127, 127, 131, 131, 135, 135, 152, 152, 159, 159, 167, 167, 171, 171, 180, 180, 190, 190, 201, 201, 214, 214, 219, 219, 230, 230, 247, 247, 256, 256, 260, 260, 289, 289, 294, 294, 303, 303, 327, 327, 330, 330, 339, 339, 349, 349, 357, 357, 366, 366, 372, 372, 382, 382, 389, 389, 400, 400, 416, 416, 438, 438, 453, 453, 467, 467, 477, 477, 498, 498, 544, 544, 594, 594, 644, 644, 667, 667, 681, 681, 724, 724, 776, 776, 840, 840, 857, 857, 927, 927, 931, 931]}, "dispersion_cm-1": {"(ζ, 0, 0)": {"ζ = 0": [0, 0, 0, 44, 48, 49, 53, 56, 60, 61, 69, 70, 71, 74, 76, 77, 77, "…", 868, 925, 928, 933, 938], "ζ = 1/4*": [19, 29, 37, 45, 49, 50, 54, 59, 62, 66, 67, 70, 71, 73, 74, "…", 862, 925, 928, 929, 936], "ζ = 1/2": [32, 33, 46, 50, 52, 52, 59, 60, 64, 65, 66, 72, 73, 74, 79, "…", 856, 856, 925, 927, 929, 934]}, "(0, ζ, 0)": {"ζ = 0": [0, 0, 0, 44, 48, 49, 53, 56, 61, 61, 68, 69, 71, 73, 76, 77, 77, 82, "…", 868, 924, 925, 933, 936], "ζ = 1/4*": [16, 21, 23, 42, 46, 50, 50, 57, 59, 61, 65, 68, 69, 71, 75, "…", 867, 924, 924, 934, 935], "ζ = 1/2": [30, 30, 38, 38, 42, 42, 52, 52, 59, 59, 66, 66, 70, 70, 76, 76, 82, 82, 91, 91, 95, 95, 105, 105, 113, 113, 123, 123, 125, 125, "…", 768, 768, 845, 845, 866, 866, 924, 924, 935, 935]}, "(0, 0, ζ)": {"ζ = 0": [0, 0, 0, 44, 48, 49, 54, 56, 60, 61, 69, 69, 71, 74, 77, 77, 77, "…", 868, 925, 928, 931, 933], "ζ = 1/4*": [13, 19, 33, 36, 48, 53, 54, 58, 60, 61, 66, 69, 70, 74, 74, "…", 866, 925, 927, 931, 932], "ζ = 1/2": [24, 24, 39, 39, 54, 54, 60, 60, 61, 61, 63, 63, 72, 72, 76, 76, 77, 77, 86, 86, 96, 96, 104, 104, 113, 113, 114, 114, 126, 126, "…", 768, 768, 834, 834, 861, 861, 926, 926, 931, 931]}}, "density_of_states": {"bin_width_cm-1": 50, "percent_of_modes": [4, 14, 11, 10, 8, 7, 7, 10, 4, 7, 2, 1, 2, 3, 2, 2, 2, 2, 3]}, "mean_frequency_cm-1": 326, "mean_frequency_by_element_cm-1": {"Ba": 84, "W": 193, "Te": 187, "O": 451, "F": 270}, "debye_temperature_of_the_mean_frequency_K": 625, "widest_gap_cm-1": 55, "branch_groups": [{"branches": 100, "range_cm-1": [0, 553], "kinetic_energy_percent": {"O": 41, "F": 24, "Ba": 12, "Te": 12, "W": 11}}, {"branches": 12, "range_cm-1": [594, 782], "kinetic_energy_percent": {"O": 93}}, {"branches": 4, "range_cm-1": [830, 868], "kinetic_energy_percent": {"O": 90}}, {"branches": 4, "range_cm-1": [923, 939], "kinetic_energy_percent": {"O": 95}}], "zero_point_energy_meV_per_atom": 60.6, "vibrational_free_energy_meV_per_atom": {"50 K": 60, "100 K": 57, "200 K": 44, "298 K": 22, "600 K": -81, "1000 K": -274}, "vibrational_entropy_J_per_K_mol_atoms": {"50 K": 3.1, "100 K": 8.3, "200 K": 17.5, "298 K": 24.7, "600 K": 39.9, "1000 K": 52.0}, "isochoric_heat_capacity_J_per_K_mol_atoms": {"50 K": 5.1, "100 K": 10.1, "200 K": 16.4, "298 K": 19.7, "600 K": 23.2, "1000 K": 24.3}, "isochoric_specific_heat_at_298_K_J_per_g_K": 0.347, "mean_on_site_force_constant_N_per_m": {"Ba": 73, "W": 835, "Te": 409, "O": 250, "F": 97}, "rms_displacement_along_one_axis_at_298_K_Å": {"Ba": 0.121, "W": 0.093, "Te": 0.093, "O": 0.121, "F": 0.131}, "rms_displacement_along_one_axis_at_0_K_Å": {"Ba": 0.042, "W": 0.032, "Te": 0.034, "O": 0.062, "F": 0.067}, "rms_displacement_by_axis_at_298_K_Å": {"Ba": {"a": 0.125, "b": 0.127, "c": 0.123}, "W": {"a": 0.097, "b": 0.099, "c": 0.082}, "Te": {"a": 0.094, "b": 0.1, "c": 0.082}, "O": {"a": 0.122, "b": 0.129, "c": 0.112}, "F": {"a": 0.136, "b": 0.131, "c": 0.136}}}, "structure": {"cell": {"a": 5.488, "b": 9.968, "c": 12.33, "beta": 115.14}, "sites": [["Ba", "4e", 0.0793, 0.044, 0.3378], ["W", "4e", 0.3875, 0.2349, 0.641], ["Te", "4e", 0.4287, 0.6114, 0.5714], ["O", "4e", 0.2657, 0.736, 0.7684], ["O", "4e", 0.2885, 0.0984, 0.15], ["O", "4e", 0.2925, 0.1617, 0.7588], ["O", "4e", 0.2897, 0.5147, 0.408], ["O", "4e", 0.4083, 0.2495, 0.9852], ["F", "4e", 0.0002, 0.6715, 0.9718], ["F", "4e", 0.4163, 0.0309, 0.5999]], "relaxed_in": "r²SCAN", "starting_structure": "a measured one from the Crystallography Open Database"}, "ground_state": {"method": "r²SCAN", "program": "dft", "energy_above_hull_meV_per_atom": 0, "magnetic_order": "none"}, "notes_on_the_results": {"notes": ["The zone's boundary is listed only where a wave doubles the cell. The softest mode there has 32% of its kinetic energy on W, 27% on Ba, 20% on Te and 16% on O, and moves the atoms mostly along a. O moves furthest."]}, "run_times": {"this_property": ["r²SCAN single point, 271 runs: from 14 s (40 atoms, 32 k-points) to 1.7 min (80 atoms, 16 k-points) on 16 vCPUs, summing to 3.0 h.", "r²SCAN DFPT permittivity and Born charges with their ground state (40 atoms, 16 k-points, further k-points of its own for the field's response): 40 s on 16 vCPUs (AMD EPYC).", "phonopy, phonon spectrum and thermal properties from given force constants (40 atoms): 12 s on 4 vCPUs (AMD EPYC).", "phonopy, phonon density of states from given force constants (40 atoms): 5 s on 4 vCPUs (AMD EPYC).", "phonopy, phonon dispersion from given force constants (40 atoms): 2 s on 4 vCPUs (AMD EPYC).", "Together these used 48 vCPU-hours."]}}